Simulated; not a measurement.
{"formula": "Ba5B4TeO14", "space_group": "P4/mnc", "property": "refractive index and optical absorption", "method": {"name": "r²SCAN by independent particles, moved to HSE06's gap, without excitons, local fields, phonons or spin–orbit coupling", "program": "dft", "known_error": "In our tests on 54 crystals with direct gaps over 1.2 eV, it missed the refractive index measured below the gap by 3% on average, while Abbe numbers were about a quarter too high, and absorption near the edge was often only half the measured."}, "notes": ["If p, d or f levels of Te form a band edge, spin–orbit coupling mixes them, which can brighten a weak or forbidden transition, though not one that parity forbids, and can shrink the spread between polarisations.", "The remaining notes are on the crystal's structure and ground state.", "The gap in r²SCAN is typically 20 to 30% too narrow, by our tests."], "structure": {"cell": {"a": 7.951, "c": 10.875}, "sites": [["Ba", "2a", 0, 0, 0], ["Ba", "8g", 0.1645, 0.6645, 0.25], ["B", "8h", 0.1494, 0.3721, 0], ["Te", "2b", 0, 0, 0.5], ["O", "4e", 0, 0, 0.3263], ["O", "8h", 0.2525, 0.5219, 0], ["O", "16i", 0.103, 0.3069, 0.1098]], "relaxed_in": "r²SCAN", "starting_structure": "a guess, made by putting other elements into another crystal's structure, and relaxing or resizing it with learned potentials"}, "values": {"refractive_index_at_long_wavelengths": 1.77, "electronic_permittivity": 3.15, "refractive_index_at_589_nm": 1.79, "refractive_index_at_589_nm_by_polarisation": {"across c": 1.78, "along c": 1.82}, "birefringence_at_long_wavelengths": 0.039, "birefringence_at_589_nm": 0.042, "abbe_number": 53, "onset_of_direct_absorption_at_1_per_μm_eV": 5.03, "onset_above_band_gap_eV": 0.37, "onset_of_direct_absorption_at_10_per_μm_eV": 5.91, "direct_absorption_at_589_nm_per_μm": 0, "efficiency_of_an_ideal_solar_cell_0.5_μm_thick_by_direct_absorption_percent": 0.0}, "ground_state": {"method": "r²SCAN", "program": "dft", "energy_above_hull_meV_per_atom": 0, "magnetic_order": "none"}, "notes_on_the_results": {"notes": ["Every transition is moved up by 1.13 eV, which makes the least direct gap 4.73 eV, as in HSE06. The band gap in HSE06 is 4.66 eV, and without phonons nothing is absorbed between the two.", "The transition across r²SCAN's least direct gap, at Γ, is weak: its Kane energy 2|p|²/m is 0.05 eV, as a mean over polarisations (0.00 across c and 0.15 along c). The first transition at that point whose mean Kane energy is 1 eV or more lies 0.60 eV higher.", "Some polarisation reaches 1 per μm at 4.90 eV, and at 5.33 eV all of them do, a spread of 0.43 eV. By axis, it is first reached at 5.33 eV across c and 4.90 eV along c. In between, the strongest absorption falls back to 1.6 per μm, at 5.32 eV.", "Up to 12 eV, the mean ε₂, smoothed by 0.1 eV, has peaks of 0.77 at 6.0 eV, 4.2 at 8.8 eV and 4.0 at 9.7 eV.", "The onsets share the error of HSE06's gap. In our tests on crystals other than halides to which it gave 4 to 6 eV, HSE06 missed 14 measured band gaps by 0.4 eV on average, nearly always too narrow, and 28 edges of absorption by as much, either way."]}, "run_times": {"this_property": ["HSE06 single point with band energies (48 atoms, 8 k-points, bands at 3 k-points): 28 s on 16 vCPUs (AMD EPYC).", "r²SCAN single point with independent-particle optics (48 atoms, 36 k-points, 18-point k-mesh for the optics, 358 bands, k·p interpolation between the k-points): 41 s on 16 vCPUs (AMD EPYC).", "r²SCAN single point with independent-particle optics (48 atoms, 36 k-points, 1 k-point for the optics, 133 empty bands): 24 s on 16 vCPUs (AMD EPYC).", "Together these used 25 vCPU-minutes."]}}